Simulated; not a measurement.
{"formula": "NaFeAs", "space_group": "P4/nmm", "property": "band gap and magnetic moments under pressure", "method": {"name": "r²SCAN, from cells of slightly less and more volume with the shape and atoms relaxed, at 0 K", "program": "dft", "known_error": "In our tests of r²SCAN on nine mostly stiff crystals without moments, the gap's dE/d ln V was on average 1.0 eV from the measured one and its dE/dP 7 meV per GPa, though a soft crystal's error per GPa can be many times that, and those tests say nothing of a magnet's slopes."}, "notes": ["The remaining notes are on the crystal's structure and ground state.", "In square sheets of Fe in tetrahedra, r²SCAN gives moments that are too large, and often a gap. Real crystals with such sheets are mostly metals, with smaller moments or, as in FeSe and LiFeAs, no magnetic order.", "r²SCAN can choose the wrong magnetic order, or give one to a crystal that really has none."], "caution": "The crystal's structure or ground state is in some doubt; see the notes after the results.", "structure": {"origin_choice": 2, "cell": {"a": 4.044, "c": 6.919}, "sites": [["Na", "2c", 0.25, 0.25, 0.3514], ["Fe", "2a", 0.75, 0.25, 0], ["As", "2c", 0.25, 0.25, 0.7939]], "relaxed_in": "r²SCAN", "starting_structure": "a calculated one from the Materials Project"}, "values": {"gap_slope_with_pressure_meV_per_GPa": -33.7, "gap_slope_with_log_volume_eV": 1.58, "least_direct_gap_slope_with_log_volume_eV": 1.96, "log_moment_slope_with_log_volume": 0.33, "hydrostatic_bulk_modulus_GPa": 46.8}, "measured": ["Measured: bulk modulus 52.3 GPa (powder, synchrotron X-ray diffraction below 2.1 GPa)."], "ground_state": {"method": "r²SCAN", "program": "dft", "energy_above_hull_meV_per_atom": 0, "band_gap_eV": 0.46, "magnetic_order": "antiferromagnetic"}, "notes_on_the_results": {"notes": ["With 2% less and more volume (steps of 0.02 in ln V), and the shape and atoms relaxed, in the same magnetic order, the pressure changes by +0.99 and −0.88 GPa, which is a bulk modulus of 46.8 GPa. Each 1% of volume changes a by 0.29% and c by 0.42%.", "The r²SCAN gap changes by −32 meV when squeezed and by +31 meV when stretched, so dE/d ln V is 1.58 eV and dE/dP is −33.7 meV per GPa.", "The least direct gap changes by −41 meV when squeezed and by +38 meV when stretched, so its dE/d ln V is 1.96 eV and its dE/dP is −42.0 meV per GPa.", "The integral of the spin density's size, which is 1.09 μB per atom, changes by −0.70% when squeezed and by +0.64% when stretched, so d ln m/d ln V is 0.33.", "The remaining notes are on the crystal's structure and ground state.", "Learned potentials relaxed some other structures of this formula and put them higher, and DFT didn't calculate them, so one may still be lower.", "In its magnetic order, a distortion strains the crystal by up to 1.6%, which is averaged out in the structure that is given."]}, "run_times": {"this_property": ["r²SCAN relaxation in a fixed cell, 6 runs (12 atoms, 160 k-points, spin-polarised): from 10 s (2 steps) to 18 s (3 steps) on 16 vCPUs (AMD EPYC), summing to 89 s.", "r²SCAN single point with band energies, 3 runs (12 atoms, 160 k-points, spin-polarised): from 12 s (bands at 33 k-points) to 14 s (bands at 48 k-points) on 16 vCPUs (AMD EPYC), summing to 39 s.", "Together these used 34 vCPU-minutes."]}}